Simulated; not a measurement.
{"formula": "Tl2AgBr2Cl", "space_group": "Cmc2_1", "property": "one free layer's structure and bands, and the energy to peel it off the crystal", "method": {"name": "r²SCAN+rVV10, with HSE06 for the gap that is marked so", "program": "dft", "known_error": "In our tests its exfoliation energies lay within the wide scatter of measurements for three crystals and 35% under the one measurement for a fourth, the gaps of 11 monolayers were on average a fifth narrower than tunnelling spectra give on a substrate (which itself narrows them), and the ionisation energies of three dichalcogenides were within 0.15 eV of the usual values on a substrate, so that with the narrow gaps their affinities came out 0.4 to 0.6 eV too large, while wide-gap BN's ionisation energy was 1.5 eV too small. Those tests were all without HSE06."}, "notes": ["Here k is in the reciprocal vectors of the layer's cell.", "The layer's other figures leave out spin–orbit coupling.", "The layer was relaxed with about 14 Å of vacuum between its images, keeping its symmetry, and wasn't tested for distortions or unstable vibrations. Its cell is converged to about 0.3% by its stress, with any steps made between relaxations in fixed cells.", "The space group and the ground state are the bulk crystal's, as are the sizes of the errors in the later notes, though their warnings about the method hold for the layer too.", "The remaining notes are on the crystal's structure and ground state.", "r²SCAN+rVV10 puts Cu's and Ag's filled d levels too high, so such a compound's gap is typically 1 to 2 eV too narrow, and can close.", "With spin–orbit coupling a gap in r²SCAN+rVV10 is usually too narrow, so it needn't be nearer the real one than the gap without."], "caution": "Some of these results are doubtful; see the notes after them.", "values": {"exfoliation_energy_meV_per_Å2": 18.1, "exfoliation_energy_meV_per_atom": 62, "exfoliation_energy_from_a_better_stacking_meV_per_Å2": 20.6, "layer_band_gap_eV": 3.13, "layer_gap_is_direct": null, "layer_least_direct_gap_eV": 3.14, "layer_least_direct_gap_at": "a point near k = (0.47, 0.5)", "layer_band_gap_hse06_eV": 3.65, "layer_band_gap_with_spin_orbit_eV": 2.75, "layer_ionisation_energy_eV": 5.16, "layer_electron_affinity_eV": 2.03, "layer_magnetic_order": "none", "layer_thickness_between_outermost_nuclei_Å": 5.85, "layer_strain_when_freed_percent": {"least": -0.2, "greatest": 0.9}, "layer_spacing_in_the_crystal_Å": 8.98, "shortest_contact_between_layers_Å": 3.53}, "structure": {"free_layer": {"layer_group_in_its_standard_setting": "pb2_1m", "cell": {"a": 6.454, "b": 6.457, "gamma": 90.0}, "columns": ["element", "x", "y", "height_Å"], "atoms": [["Tl", 0.0093, 0.2431, -2.924], ["Tl", 0.5093, 0.7569, -2.924], ["Tl", 0.0093, 0.2431, 2.924], ["Tl", 0.5093, 0.7569, 2.924], ["Ag", 0.109, 0.6605, 0.0], ["Ag", 0.609, 0.3395, 0.0], ["Br", 0.0032, 0.7476, -2.511], ["Br", 0.5032, 0.2524, -2.511], ["Br", 0.0032, 0.7476, 2.511], ["Br", 0.5032, 0.2524, 2.511], ["Cl", 0.0131, 0.2526, 0.0], ["Cl", 0.5131, 0.7474, 0.0]], "relaxed_in": "r²SCAN+rVV10"}, "bulk_crystal": {"cell": {"a": 17.955, "b": 6.467, "c": 6.395}, "sites": [["Tl", "8b", 0.166, 0.2179, 0], ["Ag", "4a", 0, 0.4013, 0.3598], ["Br", "8b", 0.1375, 0.2843, 0.5043], ["Cl", "4a", 0, 0.2199, -0.0026]], "relaxed_in": "r²SCAN+rVV10", "starting_structure": "a calculated one from the Alexandria database"}}, "ground_state": {"method": "r²SCAN+rVV10", "program": "dft", "energy_above_hull_meV_per_atom": 62, "magnetic_order": "none"}, "notes_on_the_results": {"notes": ["By an estimate from runs of rigid layers, the crystal would gain 2.6 meV/Å² by sliding its layers to another stacking.", "The layer's gap comes out indirect, with its valence top at a point near k = (0.43, 0.5) and its conduction bottom at S, but by under 0.1 eV, too little for the method to settle.", "In HSE06, by the DFT code, at the same positions and without spin–orbit coupling, the layer's gap is 3.65 eV, direct or nearly so. The crystal's gap in HSE06 is 3.29 eV.", "In the DFT code's r²SCAN+rVV10, the layer's gap is 2.75 eV with spin–orbit coupling and 3.13 eV without.", "The shortest contact between the crystal's layers is Tl–Br, which may be partly a chemical bond, unlike those in the van der Waals crystals of our tests.", "The remaining notes are on the crystal's structure and ground state.", "The crystal's relaxation moved far from the starting structure."]}, "run_times": {"this_property": ["r²SCAN+rVV10 single point, 18 runs (12 atoms): from 11 s (16 k-points, cell with vacuum) to 35 s (48 k-points) on 4 vCPUs, summing to 8.1 min.", "r²SCAN+rVV10 single point, 12 runs (12 atoms, 48 k-points): 5 to 13 s each on 16 vCPUs, summing to 84 s.", "r²SCAN+rVV10 relaxation in a fixed cell, 5 runs (12 atoms, 16 k-points, cell with vacuum): from 8 s (3 steps) to 14 s (7 steps) on 16 vCPUs, summing to 57 s.", "r²SCAN+rVV10 single point with band energies, 10 runs (12 atoms, cell with vacuum): from 7 s (16 k-points, bands at 14 k-points) to 20 s (16 k-points, bands at 36 k-points) on 16 vCPUs, summing to 2.0 min.", "HSE06 single point with band energies (12 atoms, 9 k-points, bands at 4 k-points, cell with vacuum): 11 s on 32 vCPUs (AMD EPYC).", "HSE06 single point with band energies (12 atoms, 24 k-points, bands at 2 k-points): 22 s on 16 vCPUs (AMD EPYC).", "r²SCAN+rVV10+SOC single point with band energies, 2 runs (12 atoms, 9 k-points, cell with vacuum): 11 s (with a search for the band edges over many further k-points) and 15 s (bands at 14 k-points) on 16 vCPUs (AMD EPYC).", "Together these used 2.0 vCPU-hours."]}}